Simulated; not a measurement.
{"formula": "CuSe4S2Br2", "space_group": "P-1", "property": "Bader charges", "method": {"name": "r²SCAN+rVV10, with Bader's analysis of the density", "program": "our DFT code", "known_error": "In our tests on over 100 crystals, our DFT code's and VASP's mean charges of an element differed by 0.01 e in the median, and by about 0.3 e at most, in perchlorates, where our DFT code's match a calculation with all the electrons."}, "notes": ["A Bader charge is not an oxidation state: in a salt it's usually smaller, and in an alloy it also counts how the atoms share the space.", "Our own script averages the atoms' charges, and gives any maximum of the density on a bond between two like atoms of a non-metal or metalloid to those atoms.", "The remaining notes are on the crystal's structure and ground state.", "r²SCAN binds monovalent Cu in halides too weakly against divalent Cu and the metal, by 0.3 to 0.5 eV for each Cu atom in our tests against measurement. So it makes the real CuCl, CuBr and CuI unstable, and halides with less Cu too stable.", "Without a U, the gap in r²SCAN+rVV10 of a compound with moments on an open d shell can be several times too narrow.", "r²SCAN+rVV10 can choose the wrong magnetic order, or give one to a crystal that really has none."], "caution": "The crystal's structure or ground state is in some doubt; see the notes after the results.", "values": {"mean_charges_e": {"Cu": 0.71, "Se": 0.17, "S": -0.2, "Br": -0.5}, "mean_basin_volumes_Å3": {"Cu": 12.8, "Se": 24.4, "S": 25.5, "Br": 32.3}}, "structure": {"cell": {"a": 4.105, "b": 7.665, "c": 7.909, "alpha": 65.95, "beta": 87.22, "gamma": 83.97}, "sites": [["Cu", "1a", 0, 0, 0], ["Se", "2i", 0.1537, 0.2328, 0.4775], ["Se", "2i", 0.1634, 0.7208, 0.2792], ["S", "2i", 0.069, 0.5141, 0.7557], ["Br", "2i", 0.4351, 0.8636, 0.8565]], "relaxed_in": "r²SCAN+rVV10", "starting_structure": "a calculated one, made by putting other elements into a structure from the Materials Project or the Crystallography Open Database and relaxing it with the learned potential PET-OMat"}, "ground_state": {"method": "r²SCAN+rVV10", "program": "our DFT code", "energy_above_hull_meV_per_atom": 33, "magnetic_order": "antiferromagnetic"}, "notes_on_the_results": {"notes": ["The remaining notes are on the crystal's structure and ground state.", "The crystal's relaxation moved far from the starting structure."]}, "run_times": {"this_property": ["Our DFT code, r²SCAN+rVV10 single point with Bader charges (18 atoms, 100 k-points, spin-polarised): 73 s on 16 vCPUs (Intel Xeon)."]}}